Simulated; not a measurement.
{"step": "SiCl4* → SiCl3* + Cl*", "covered_by": "Br*, 8 in the cell, or 6.4 a nm²", "face": "tetragonal WSi₂(112)", "about": "Part of a network of reactions for the thermal atomic layer deposition of WSi2 on itself. The slab was cut from the crystal at rev-vdW-DF2's lattice (a = 3.226, c = 7.858 Å), and is 8.4 Å thick, with its lowest 57% of atoms held and Si outermost. In rev-vdW-DF2 it had the lowest surface energy of 19 endings of 9 low-index faces that aren't polar, each in its smallest cell, at chemical potentials midway between those of the film's equilibria with its two neighbouring solids. In rev-vdW-DF2's tests of this slab with Cl, CO and an adatom, a finer k-mesh than the energies' moved an energy of adsorption by up to 0.005 eV (0.3%), a wider cell (where the site was the same) by 0.04 eV (2.4%), and more held layers by 0.09 eV (5.5%), where the percentages are of those energies' mean size. Its outer atoms shift off their symmetric places, in patterns that lie within 0.02 eV a cell of one another. The film is taken to be this form of the crystal, though it may grow in another, or be amorphous.", "method": "Plane-wave PAW DFT in our DFT code. rev-vdW-DF2 made the structures and vibrations, from starts that learned potentials proposed, and r²SCAN+rVV10, optB88-vdW and RPBE are single points on those structures. optB88-vdW is close kin to rev-vdW-DF2, so their agreement shows little. RPBE has no dispersion, so it binds large fragments too weakly, to the slab and to each other. A star marks what is adsorbed. Energies are electronic, with no zero-point energy unless they say so. PET-MAD ran with D3 dispersion. The slab is W24Si60, with its lowest 48 atoms held, in a cell of 1.24 nm² by 27.5 Å, with a dipole correction. Its k-mesh is 2×2 shifted for structures and 3×3 for energies, which are extrapolated from a Gaussian smearing of 0.2 eV. Each energy had a search for lower electronic states. rev-vdW-DF2's also tested for a magnet, and the other methods have spin only where it found one. In a bond or a structure the slab's atoms are marked (s) and the layer's (l), and z is from the slab's highest atom under the layer alone. Atoms count as bonded within 1.22 times the sum of their covalent radii plus 0.1 Å, and hollows of different stacking aren't told apart. Wavenumbers are with the slab held still, so by the reduced mass the stretch of a bond to one of its atoms is too low, by up to about half where that atom is much the lighter. The layer is held still too, so the stretch of a heavy atom's bond to one of its light atoms can be several times too low. The layer's copies are spectators, and whatever the equation names is added to them. Every structure has that same count, which stay whole on the slab but are arranged anew, and its energy is taken against the layer alone, as its own search arranged it, which needn't be the lowest way. What is added can squeeze the spectators into the rest of a small cell, which can cost more than on a wide face at this coverage. Only a metal atom that is added, bare or in a complex, may bond to spectators, and not if one of its ligands is their like. Any other bond to one counts as another species, and so as another step. Whether such a layer would form, or last at a process's temperature, isn't tested here. Each reactant and product is at its lowest found, in a cell of its own with the whole layer. But SiCl4* was sought by landing the free molecule, so a lower form may lie behind a barrier. A path may pass through such a form, and the values still count from the given one.", "the_layer_alone_in_rev-vdW-DF2": {"copies_by_their_bonds": {"Br to 1 Si": 6, "Br to 1 Si and 1 W": 2}, "it_rebuilds_the_face": "It moves atoms of the slab by up to about 0.9 Å."}, "search": "The learned potential PET-MAD began 18 scans and 40 guesses with the bonds half made, tried tops in 80 further arrangements of the spectators, and refined the lowest. DFT tried 1 of its lowest paths, and a lower one may exist. Moves between sites, of the spectators too, are taken to be faster than the step.", "known_errors": ["Against 15 barriers of small molecules on Ru, Rh, Ir and NiAl, derived from measurements (three are those of functionals that match molecular beams, one of them RPBE), the mean absolute error was 0.41 eV (46% of the mean size) in rev-vdW-DF2, 0.50 (55%) in r²SCAN+rVV10, 0.35 (39%) in optB88-vdW and 0.16 (18%) in RPBE. On average rev-vdW-DF2 put the 7 from the gas 0.56 eV (77%) too low, the 5 splittings on the surface 0.29 eV (31%) too low and the 3 recombinations 0.28 eV (22%) too high. In rev-vdW-DF2, 29 differences between them of over 0.2 eV (0.87 on average) were 58% off, and 86% had the right sign. So rev-vdW-DF2 missed our pass mark (0.2 eV and 25%, with differences under 50% off and 85% right in sign). RPBE met it. Trends between faces are barely tested. No measured case had a halogen, a precursor or a large ligand, or was on Mo or a silicide.", "That check is of clean faces. Among spectators only two values were checked, water's binding among O on Ru and CO's barrier to burning among O on Rh (with 0.44 of a layer, against the measured 0.5), and the mean absolute error was 0.18 eV (20% of the mean size) in rev-vdW-DF2, 0.33 (37%) in r²SCAN+rVV10, 0.18 (21%) in optB88-vdW and 0.27 (30%) in RPBE. These are too few for a pass.", "A lower arrangement may exist. A fragment that is no step's reactant has seldom had such a start.", "Of 161 random states and tops on covered faces, a search twice as long from another seed found one lower by over 0.1 eV for 29 (18%), by 1.12 eV at most, and only a higher one for 25. It found one for 1 of the 2 that had none.", "In 14 random cases with no spin in the narrower cells, VASP's r²SCAN+rVV10 gave the saddles' heights over their two ends within 0.008 eV of this program's on average (1.0% of their mean size), and 0.04 eV at worst."], "outcome": "The top is a saddle that was converged on DFT's forces, with a negative curvature along its mode. DFT relaxations from its two sides gave the structures before and after it. Those could stop at 0.05 eV/Å, so either may be a shelf and no true minimum.", "top_above_the_reactants_eV": {"covered": {"r²SCAN+rVV10": 1.93, "optB88-vdW": 1.82, "RPBE": 3.42}, "clean": {"rev-vdW-DF2": 0.43, "r²SCAN+rVV10": 0.55, "optB88-vdW": 0.43, "RPBE": 0.76}}, "top_above_the_free_molecule_eV": {"covered": {"r²SCAN+rVV10": 1.63, "optB88-vdW": 1.44, "RPBE": 3.56, "signs": "agree"}, "clean": {"rev-vdW-DF2": 0.02, "r²SCAN+rVV10": 0.12, "optB88-vdW": -0.08, "RPBE": 0.99}}, "rise_of_the_top_from_the_clean_face_eV": {"optB88-vdW": 1.52, "RPBE": 2.57, "signs": "agree"}, "rates": {"about": "By transition-state theory, at kT/h over the highest in free energy of the top and the two sides, with no tunnelling, diffusion or count of equivalent paths. Where two fragments meet, a constant is per site, and is to be multiplied by both coverages. The adsorbate's atoms vibrate harmonically on a rigid slab, with imaginary modes and those under 50 cm⁻¹ raised to that, which understates the entropy of what is loosely bound. They leave out the layer's own vibrations and the entropy of its arrangements. The products apart have no energy here, so no rise to them is counted.", "°C": [200, 300, 400], "forward": {"rev-vdW-DF2_zero_point_change_to_the_top_eV": -0.02, "rev-vdW-DF2_prefactor_over_the_top_at_300_°C_per_s": "4.3e+11", "log10_rate_constant_per_s": {"rev-vdW-DF2": [-7.3, -4.0, -1.6], "r²SCAN+rVV10": [-8.8, -5.2, -2.7], "optB88-vdW": [-7.5, -4.2], "RPBE": [-24.6, -18.3, -13.8], "range_without_RPBE": [1.5, 1.2, 1.1]}}, "from_the_gas": {"about": "Of an ideal gas that is trapped at every collision, and then either leaves or takes this step, on 15 sites a nm². It assumes a free way to where the path begins, which may be a ready hole in the layer, so the real chance may be orders of magnitude lower.", "collisions_per_site_and_s_at_10_Pa": [6200.0, 5600.0, 5200.0], "log10_chance_per_collision_if_the_way_in_is_free": {"rev-vdW-DF2": [-20.9, -17.8, -15.6], "r²SCAN+rVV10": [-21.9, -18.7, -16.4], "optB88-vdW": [-19.8, -17.0, -14.9], "RPBE": [-42.4, -35.6, -30.8], "range": [22.6, 18.6, 15.9], "range_without_RPBE": [2.1, 1.7, 1.5]}}}, "in_rev-vdW-DF2": {"apart": {"SiCl4*": "it lies clear of the slab", "Cl*": "Cl to 1 Si"}, "along_the_path": {"before": {"eV_against_the_top_on_the_structures_mesh": -1.09, "parting_Cl1–Si2_Å": 2.03, "bonded": "no bond to the slab"}, "top": {"eV_against_the_top_on_the_structures_mesh": 0.0, "parting_Cl1–Si2_Å": 2.14, "bonded": "Si to 1 Si"}, "after": {"eV_against_the_top_on_the_structures_mesh": -0.77, "parting_Cl1–Si2_Å": 3.38, "bonded": "Cl to 1 Si; Si to 1 Si"}}, "at_the_top": {"bonds_to_the_slab_Å": {"Si2–Si(s)": [2.71]}, "own_bonds_Å": {"Cl1–Si2": 2.14, "Si2–Cl3": 2.09, "Si2–Cl4": 2.07, "Si2–Cl5": 2.13}, "bader_charge_e": -0.34, "bader_charges_e": {"Cl1": -0.69, "Si2": 2.48, "Cl3": -0.71, "Cl4": -0.72, "Cl5": -0.71}, "work_function_eV": {"the_layer_alone": 5.37, "with_it": 5.64}, "wavenumbers_cm-1": "78i 35 41 67 91 113 141 161 175 206 233 316 442 473 519", "to_the_nearest_spectators_Å": ["Cl4–Br(l) 3.27", "Cl1–Br(l) 3.28", "Cl5–Br(l) 3.31"], "structure_Å": "Cl1 0.00 0.00 2.52; Si2 -1.00 1.89 2.68; Cl3 -0.20 2.31 4.57; Cl4 -3.00 1.48 3.02; Cl5 -1.05 3.94 2.08; Si(s) -0.92 1.52 0.00; Br(l) -3.29 -1.10 1.03; Br(l) 2.29 -2.33 2.17; Br(l) -4.23 4.86 2.12"}}, "notes": ["On the clean face, the saddle's mode hardly changes the reacting Cl–Si distance, so it's mainly another motion, such as a turn, a slide or an approach to the slab.", "The two faces' tops are bound in unlike ways, so their difference includes a change of path.", "In RPBE the reactant lies above the free molecule at this structure, so barriers and rates from that state mean little there."], "doubts": ["Some of these results are doubtful; see the notes after them."], "notes_on_the_results": {"doubts": ["SiCl4*, with the layer, moves an atom of the slab by about 1.49 Å, so it doesn't simply lie on the face as that was cut."]}, "run_times": ["a search for a fragment's layers with the learned potential PET-MAD (100 atoms): 1,198 s on 16 vCPUs (AMD EPYC).", "anneals by molecular dynamics, and relaxations with a learned potential, and not DFT (92 atoms): 98 s on one shared H100.", "relaxations with a learned potential, and not DFT (92 atoms): 2 s on one shared H100.", "rev-vdW-DF2 relaxation of a slab in our DFT code, 5 runs (92 atoms): 66 to 101 s each on 16 vCPUs (AMD EPYC, Intel Xeon).", "rev-vdW-DF2 single point on a slab in our DFT code, with a search for lower electronic states, 4 runs (92 to 97 atoms): 29 to 335 s each on 16 vCPUs (AMD EPYC, Intel Xeon).", "a search for a fragment's poses with the learned potential PET-MAD (89 atoms): 364 s on 16 vCPUs (AMD EPYC).", "a search for a step's saddles with the learned potential PET-MAD, 2 runs (89 to 97 atoms): 1,488 to 2,916 s each on 16 vCPUs (AMD EPYC, Intel Xeon).", "a search for a fragment's poses among spectators with the learned potential PET-MAD (97 atoms): 619 s on 16 vCPUs (AMD EPYC).", "rev-vdW-DF2 search for a saddle and its ends in our DFT code, with the learned potential PET-MAD choosing the steps (97 atoms): 685 s on 16 vCPUs (Intel Xeon).", "r²SCAN+rVV10 single point on a slab in our DFT code, with a search for lower electronic states, 2 runs (92 to 97 atoms): 214 to 277 s each on 16 vCPUs (Intel Xeon).", "optB88-vdW single point on a slab in our DFT code, with a search for lower electronic states, 2 runs (92 to 97 atoms): 75 to 155 s each on 16 vCPUs (Intel Xeon).", "RPBE single point on a slab in our DFT code, with a search for lower electronic states, 2 runs (92 to 97 atoms): 32 to 48 s each on 16 vCPUs (AMD EPYC, Intel Xeon).", "rev-vdW-DF2 force constants of an adsorbate by finite differences in our DFT code (97 atoms): 604 s on 16 vCPUs (Intel Xeon)."]}